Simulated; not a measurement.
{"formula": "Tl3TiCl6", "space_group": "P2_1/c", "property": "electric field gradients and quadrupole couplings", "method": {"name": "r²SCAN+U+rVV10 (U = 1.4 eV on Ti)", "program": "dft", "known_error": "In our tests on 74 crystals, none a known magnet or with a U, 83 quadrupole couplings lay typically 10% from the measured ones, but small ones can be far off, and in four salts with nearly degenerate d orbitals Fe's Mössbauer splittings were mostly 1.6 to 3 times too large."}, "notes": ["The gradients are for atoms at rest. Vzz is the tensor's principal value of largest size. A coupling is the size of eQVzz/h, for the isotope's tabulated quadrupole moment Q (Stone, IAEA, INDC(NDS)-0833, 2021). A site's number counts its element's sites in the structure's order.", "Spin–orbit coupling is left out, which can move the gradients at and beside Tl. In our tests it moved some heavy elements' by next to nothing, and Bi's in Bi₂Se₃ by over half.", "We haven't compared a gradient at Tl1 and Tl2 with measurement, so the known error doesn't cover it.", "The gradients are those of the magnetic state, whose order, uneven filling of the orbitals or slight distortion can give a site a gradient or an asymmetry that the structure's symmetry forbids. Where it makes a site's atoms differ, the largest is given. An NQR line leaves out the hyperfine field of that order, which would split it.", "The remaining notes are on the crystal's structure and ground state.", "In our tests on five chlorides and bromides, the gap in r²SCAN with a U was up to 1.5 eV too narrow.", "r²SCAN+U+rVV10 can choose the wrong magnetic order, or give one to a crystal that really has none.", "A U can give moments to a compound with one d electron that really has none, as it does the metal SrVO₃, and VO₂, whose ions really pair."], "caution": "Some of these results are doubtful; see the notes after them.", "structure": {"cell": {"a": 6.846, "b": 8.075, "c": 11.793, "beta": 119.5}, "sites": [["Tl", "2a", 0, 0, 0], ["Tl", "4e", 0.1991, 0.0863, 0.7465], ["Ti", "2d", 0.5, 0, 0.5], ["Cl", "4e", 0.1613, 0.1493, 0.4654], ["Cl", "4e", 0.2987, 0.7411, 0.4359], ["Cl", "4e", 0.4044, 0.0567, 0.2739]], "relaxed_in": "r²SCAN+U+rVV10 (U = 1.4 eV on Ti)", "starting_structure": "a calculated one from the Alexandria database"}, "values": {"sites": {"Tl1": {"Vzz_1e21_V_per_m2": 6.57, "asymmetry": 0.88}, "Tl2": {"Vzz_1e21_V_per_m2": 3.53, "asymmetry": 0.46}, "Ti": {"Vzz_1e21_V_per_m2": 7.79, "asymmetry": 0.19, "isotope": "49Ti", "quadrupole_coupling_size_MHz": 46.5, "highest_NQR_line_MHz": 9.94}, "Cl1": {"Vzz_1e21_V_per_m2": 6.07, "asymmetry": 0.11, "Vzz_axis": "towards a neighbouring Ti", "isotope": "35Cl", "quadrupole_coupling_size_MHz": 12.0, "highest_NQR_line_MHz": 6.01}, "Cl2": {"Vzz_1e21_V_per_m2": 7.7, "asymmetry": 0.22, "Vzz_axis": "towards a neighbouring Ti", "isotope": "35Cl", "quadrupole_coupling_size_MHz": 15.2, "highest_NQR_line_MHz": 7.67}, "Cl3": {"Vzz_1e21_V_per_m2": 5.69, "asymmetry": 0.5, "Vzz_axis": "towards a neighbouring Ti", "isotope": "35Cl", "quadrupole_coupling_size_MHz": 11.2, "highest_NQR_line_MHz": 5.85}}}, "ground_state": {"method": "r²SCAN+U+rVV10", "program": "dft", "energy_above_hull_meV_per_atom": 9, "magnetic_order": "ferromagnetic", "kind_of_order_is_decided_in_this_method": false}, "notes_on_the_results": {"notes": ["By Löwdin's projections, Cl1's p orbital along the axis of Vzz holds 1.76 electrons, and the two across it 1.85 each on average; Cl2's p orbital along the axis of Vzz holds 1.73 electrons, and the two across it 1.87 each on average; Cl3's p orbital along the axis of Vzz holds 1.76 electrons, and the two across it 1.85 each on average. These counts move charge from anions to cations, so they compare only between sites with like neighbours, and to about 0.03 electron. In our tests an imbalance of under 0.2 electron followed the gradient poorly.", "Where the asymmetry is near 1, Vzz's sign and axis say little.", "The remaining notes are on the crystal's structure and ground state.", "The magnetic order is undecided, since the lowest states are too close to rank with confidence.", "The gap depends on the order: in r²SCAN+U+rVV10 and on the same k-points, another state, with opposed spins and no net moment, has a gap that is 0.08 eV wider.", "The electrons with a U may settle in several states, and this is the lowest that a search found in this cell."]}, "run_times": {"this_property": ["r²SCAN+U+rVV10 single point with electric field gradients (20 atoms, 72 k-points, spin-polarised): 50 s on 16 vCPUs (Intel Xeon).", "r²SCAN+U+rVV10 single point (20 atoms, 72 k-points, spin-polarised): 67 s on 16 vCPUs (Intel Xeon).", "Together these used 31 vCPU-minutes."]}}